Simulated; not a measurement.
{"formula": "Cs3BaMg2F9", "space_group": "P-3m1", "property": "effective masses", "method": {"name": "r²SCAN without spin–orbit coupling or phonons, as the bare bands' conductivity masses, averaged over each edge's carriers at 300 K", "program": "The DFT code and BoltzTraP2 26.3.1", "known_error": "We have no test on bands as narrow as its holes', whose masses depend strongly on the functional, and whose real carriers often hop as small polarons, while in our tests the electrons' masses of 12 semiconductors were 8% off HSE06's."}, "notes": ["A carrier's mass is the harmonic mean over directions.", "The distance to the next band is the least at one k-point, among the states within 0.1 eV of the edge.", "The remaining notes are on the crystal's structure and ground state.", "The gap of a halide in r²SCAN is typically 25 to 35% too narrow, by our tests."], "structure": {"cell": {"a": 6.218, "c": 7.8}, "sites": [["Cs", "1a", 0, 0, 0], ["Cs", "2d", "1/3", "2/3", 0.321], ["Ba", "1b", 0, 0, 0.5], ["Mg", "2d", "1/3", "2/3", 0.8544], ["F", "3e", 0.5, 0, 0], ["F", "6i", 0.1851, 0.8149, 0.7022]], "relaxed_in": "r²SCAN", "starting_structure": "a calculated one from the Alexandria database"}, "values": {"electron_mass_mₑ": 0.49, "electron_masses_by_direction_mₑ": {"in the ab plane": 0.48, "along c": 0.51}, "electron_density_of_states_mass_mₑ": 0.48, "effective_density_of_conduction_states_at_300_K_per_cm3": 8.2e+18, "conduction_bottom_at": "Γ", "distance_to_the_next_conduction_band_eV": 0.48, "hole_mass_mₑ": 4.6, "hole_masses_by_direction_mₑ": {"in the ab plane": 5.7, "along c": 3.4}, "hole_density_of_states_mass_mₑ": 5.9, "effective_density_of_valence_states_at_300_K_per_cm3": 3.6e+20, "valence_top_at": "K", "distance_to_the_next_valence_band_eV": 0.01}, "ground_state": {"method": "r²SCAN", "program": "dft", "energy_above_hull_meV_per_atom": 44, "magnetic_order": "none"}, "run_times": {"this_property": ["r²SCAN single point with band energies (15 atoms, 36 k-points, bands at 38 k-points): 15 s on 4 vCPUs (Intel Xeon).", "r²SCAN single point with band energies, 4 runs (15 atoms, 36 k-points): from 9 s (bands at 76 k-points) to 46 s (bands at 320 k-points) on 16 vCPUs, summing to 81 s.", "BoltzTraP2, band interpolation and Boltzmann transport (15 atoms, 10 bands, 277 irreducible k-points): 4 s on 4 vCPUs (AMD EPYC).", "Together these used 23 vCPU-minutes."]}}